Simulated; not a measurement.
{"formula": "Na7Al(CO3)2(HCO3)2F4", "space_group": "P-1", "property": "electronic permittivity and Born charges", "method": {"name": "HSE06 perturbation theory, with the ions held, on the structure from r²SCAN", "program": "dft", "known_error": "In our tests of HSE06 on 19 crystals without moments, the electronic permittivity was typically 2% from the measured one, and at worst 35% too low, but no tested crystal was molecular or hydrogen-bonded."}, "notes": ["The indices and the reflectance, at normal incidence, hold well below the gap and above the vibrations, and the polarisability is by Clausius and Mossotti's relation. A single permittivity is a mean over directions, and the single index and the reflectance follow from the mean electronic permittivity. The principal indices are listed lowest first, and the birefringence is their spread.", "Tensors have x along a and y in the plane of a and b, and a Born tensor is that of the atom at its site's listed position, with a row for each direction of the field. An element's sites are numbered in the structure's order.", "The structure's stability wasn't tested in HSE06.", "The remaining notes are on the crystal's structure and ground state.", "The gap in r²SCAN is typically 20 to 30% too narrow, by our tests."], "values": {"electronic_permittivity": 2.12, "refractive_index": 1.46, "principal_refractive_indices": [1.377, 1.474, 1.515], "birefringence": 0.138, "reflectance_below_the_gap": 0.035, "electronic_polarisability_Å3_per_formula_unit": 21.0, "electronic_permittivity_tensor": [[2.06, -0.14, 0.01], [-0.14, 2.02, 0.06], [0.01, 0.06, 2.28]], "born_charges_e": [{"site": "Na1", "mean": 1.12, "tensor": [[1.01, -0.05, 0.11], [-0.04, 1.1, -0.02], [0.21, -0.06, 1.23]]}, {"site": "Na2", "mean": 1.1, "tensor": [[1.12, 0, 0.07], [0.04, 0.98, -0.05], [0.17, -0.15, 1.2]]}, {"site": "Na3", "mean": 1.09, "tensor": [[1.01, 0.08, -0.07], [0.06, 1.13, 0.06], [-0.18, 0.11, 1.12]]}, {"site": "Na4", "mean": 1.11, "tensor": [[1.21, -0.07, 0.08], [-0.1, 1.08, -0.03], [0.07, -0.02, 1.05]]}, {"site": "Na5", "mean": 1.11, "tensor": [[1.19, -0.1, 0.05], [-0.11, 1.11, -0.09], [0.05, -0.06, 1.04]]}, {"site": "Al", "mean": 2.94, "tensor": [[2.77, -0.06, -0.18], [-0.14, 2.78, 0.21], [-0.65, 0.39, 3.27]]}, {"site": "H", "mean": 0.77, "tensor": [[0.25, 0.06, -0.09], [0.18, 0.44, 0.57], [0.28, 0.31, 1.63]]}, {"site": "C1", "mean": 2.03, "tensor": [[1.77, -0.98, 0.25], [-1.02, 1.43, 0.19], [0.1, 0.3, 2.9]]}, {"site": "C2", "mean": 2.05, "tensor": [[1.73, -1.12, -0.04], [-1.2, 1.52, 0.32], [-0.07, 0.37, 2.9]]}, {"site": "O1", "mean": -1.27, "tensor": [[-1.0, 0.41, 0.38], [0.37, -1.06, -0.65], [0.25, -0.55, -1.75]]}, {"site": "O2", "mean": -1.47, "tensor": [[-1.4, 0.6, 0.34], [0.58, -1.38, -0.53], [0.26, -0.52, -1.62]]}, {"site": "O3", "mean": -1.32, "tensor": [[-0.88, 0.08, -0.26], [0.07, -0.86, -0.04], [-0.2, -0.09, -2.21]]}, {"site": "O4", "mean": -1.46, "tensor": [[-0.98, 0.2, 0.22], [0.21, -0.93, -0.37], [0.26, -0.37, -2.48]]}, {"site": "O5", "mean": -1.3, "tensor": [[-1.36, 0.47, -0.41], [0.52, -1.13, 0.29], [-0.41, 0.25, -1.41]]}, {"site": "O6", "mean": -1.29, "tensor": [[-1.47, 0.51, -0.4], [0.54, -1.14, 0.25], [-0.4, 0.23, -1.27]]}, {"site": "F1", "mean": -1.04, "tensor": [[-1.13, -0.1, -0.11], [-0.07, -0.91, -0.12], [-0.05, -0.13, -1.08]]}, {"site": "F2", "mean": -1.05, "tensor": [[-0.89, 0.06, 0.03], [0.07, -1.16, 0.11], [0.08, 0.12, -1.09]]}]}, "measured": ["Measured: refractive index 1.479 (barentsite, at 589 nm, middle principal value).", "Measured: refractive index 1.358 (barentsite, at 589 nm, least principal value)."], "structure": {"cell": {"a": 6.418, "b": 6.602, "c": 8.791, "alpha": 80.32, "beta": 82.55, "gamma": 61.93}, "sites": [["Na", "1a", 0, 0, 0], ["Na", "1c", 0, 0.5, 0], ["Na", "1d", 0.5, 0, 0], ["Na", "2i", 0.3414, 0.3849, 0.6418], ["Na", "2i", 0.3417, 0.8813, 0.6439], ["Al", "1e", 0.5, 0.5, 0], ["H", "2i", -0.0026, 0.7636, 0.5075], ["C", "2i", 0.1754, 0.1126, 0.2998], ["C", "2i", 0.1845, 0.6119, 0.2851], ["O", "2i", 0.0291, 0.7662, 0.6184], ["O", "2i", 0.0273, 0.2591, 0.6615], ["O", "2i", 0.16, 0.132, 0.1568], ["O", "2i", 0.2164, 0.6082, 0.1354], ["O", "2i", 0.3534, 0.4946, 0.3733], ["O", "2i", 0.3596, 0.9929, 0.3732], ["F", "2i", 0.3596, 0.3921, 0.8916], ["F", "2i", 0.3661, 0.7864, 0.8935]], "relaxed_in": "r²SCAN", "starting_structure": "a measured one from the Crystallography Open Database"}, "ground_state": {"method": "r²SCAN", "program": "dft", "energy_above_hull_meV_per_atom": 0, "magnetic_order": "none"}, "run_times": {"this_property": ["HSE06 single point (30 atoms, 12 k-points): 22 s on 16 vCPUs (Intel Xeon).", "HSE06 DFPT permittivity and Born charges with their ground state (30 atoms, 12 k-points, further k-points of its own for the field's response): 2.2 min on 16 vCPUs (Intel Xeon).", "Together these used 41 vCPU-minutes."]}}